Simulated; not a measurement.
{"formula": "Y5In2Bi2", "space_group": "Cmce", "property": "electric field gradients and quadrupole couplings", "method": {"name": "r²SCAN+rVV10", "program": "dft", "known_error": "In our tests on 74 crystals, none a known magnet or with a U, 83 quadrupole couplings lay typically 10% from the measured ones, but small ones can be far off, and in four salts with nearly degenerate d orbitals Fe's Mössbauer splittings were mostly 1.6 to 3 times too large."}, "notes": ["The gradients are for atoms at rest. Vzz is the tensor's principal value of largest size. A coupling is the size of eQVzz/h, for the isotope's tabulated quadrupole moment Q (Stone, IAEA, INDC(NDS)-0833, 2021, and for Bi arXiv:2503.19488). A site's number counts its element's sites in the structure's order. The gradients are calculated with harder PAW data than usual, which can change the gradients at elements other than Bi by about a tenth.", "Spin–orbit coupling is left out, which can move the gradients at and beside In and Bi. In our tests it moved some heavy elements' by next to nothing, and Bi's in Bi₂Se₃ by over half.", "The gradients are those of the magnetic state, whose order, uneven filling of the orbitals or slight distortion can give a site a gradient or an asymmetry that the structure's symmetry forbids. Where it makes a site's atoms differ, the largest is given. An NQR line leaves out the hyperfine field of that order, which would split it."], "caution": "Some of these results are doubtful; see the notes after them.", "structure": {"cell": {"a": 15.693, "b": 8.171, "c": 8.174}, "sites": [["Y", "4a", 0, 0, 0], ["Y", "16g", 0.1327, 0.1689, 0.333], ["In", "8f", 0, 0.1289, 0.6284], ["Bi", "8d", 0.2053, 0, 0]], "relaxed_in": "r²SCAN+rVV10", "starting_structure": "a calculated one from the Alexandria database"}, "values": {"sites": {"Y1": {"Vzz_1e21_V_per_m2": 6.51, "asymmetry": 0.05}, "Y2": {"Vzz_1e21_V_per_m2": 2.05, "asymmetry": 0.88}, "In": {"Vzz_1e21_V_per_m2": 10.0, "asymmetry": 0.12, "isotope": "115In", "quadrupole_coupling_size_MHz": 187, "highest_NQR_line_MHz": 31.1}, "Bi": {"Vzz_1e21_V_per_m2": 5.43, "asymmetry": 0.88, "Vzz_axis": "at 76° to its shortest bond (to Y)", "isotope": "209Bi", "quadrupole_coupling_size_MHz": 55.5, "highest_NQR_line_MHz": 8.63}}}, "ground_state": {"method": "r²SCAN+rVV10", "program": "dft", "energy_above_hull_meV_per_atom": 0, "magnetic_order": "ferromagnetic", "kind_of_order_is_decided_in_this_method": false}, "notes_on_the_results": {"notes": ["By Löwdin's projections, Bi's p orbital along the axis of Vzz holds 1.31 electrons, and the two across it 1.31 each on average. These counts move charge from anions to cations, so they compare only between sites with like neighbours, and to about 0.03 electron. In our tests an imbalance of under 0.2 electron followed the gradient poorly.", "At Y1, Y2 and In, a coarser mesh of k-points may change the gradient by up to a quarter, or by 0.04 × 10²¹ V/m² where it is small.", "Where the asymmetry is near 1, Vzz's sign and axis say little.", "The remaining notes are on the crystal's structure and ground state.", "The magnetic order is undecided, since a rougher run with opposed spins, which are slight within the atomic spheres, ended near or below parallel spins and wasn't followed up. DFT often gives a metal weak moments that the real one lacks, so this one's may not be real."]}, "run_times": {"this_property": ["r²SCAN+rVV10 single point with electric field gradients, 2 runs (18 atoms, spin-polarised, 800 eV cutoff): 4.4 min (200 k-points) and 9.1 min (360 k-points) on 16 vCPUs (AMD EPYC).", "r²SCAN+rVV10 single point (18 atoms, 200 k-points, spin-polarised): 70 s on 16 vCPUs (AMD EPYC).", "Together these used 3.9 vCPU-hours."]}}